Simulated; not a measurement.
{"formula": "Ba3MoO6", "space_group": "C2/m", "property": "large polarons", "method": {"name": "r²SCAN, by Fröhlich's model and Feynman's solution of it, from the band masses, the Born charges and the vibrations at Γ", "program": "dft", "known_error": "In our tests on six simple semiconductors and halides, the electrons' coupling lay within 20% of the value that follows from measurements in five (listed by Devreese, arXiv:cond-mat/0004497) and was half of it in CuCl (whose measured phonon we took from memory), and holes, edges of d or f bands and compounds of Pb, Bi or Po weren't tested."}, "notes": ["Masses are in electron masses, at the polar phonons' energy from each band edge, and α is the Fröhlich coupling. The model leaves out short-range forces, which can trap a carrier whatever its α.", "Here k is in the reciprocal vectors of the cell that is given.", "The remaining notes are on the crystal's structure and ground state.", "The gap in r²SCAN is typically 20 to 30% too narrow, by our tests."], "caution": "Some of these results are doubtful; see the notes after them.", "values": {"electron_frohlich_coupling": 3.03, "electron_polaron_binding_meV": 183, "electron_polaron_mass_m_e": 1.8, "hole_frohlich_coupling": 4.36, "hole_polaron_binding_meV": 268, "hole_polaron_mass_m_e": 5.7, "mean_longitudinal_polar_phonon_meV": 58}, "structure": {"cell": {"a": 10.503, "b": 6.091, "c": 6.315, "beta": 123.38}, "sites": [["Ba", "2a", 0, 0, 0], ["Ba", "4i", 0.243, 0, 0.7272], ["Mo", "2d", 0, 0.5, 0.5], ["O", "4i", 0.2956, 0, 0.1996], ["O", "8j", 0.0588, 0.2769, 0.3523]], "relaxed_in": "r²SCAN", "starting_structure": "a calculated one from the Alexandria database"}, "ground_state": {"method": "r²SCAN", "program": "dft", "energy_above_hull_meV_per_atom": 26, "magnetic_order": "none"}, "notes_on_the_results": {"notes": ["ε∞ is 4.47 and ε₀ is 36.8, and 1/ε∞ − 1/ε₀, as a mean over directions, is 0.195. The longitudinal polar modes that screen most lie between 24 and 83 meV. One mean stands for them only roughly.", "Electrons, at the zone-boundary point k = (1, 0, 0): the conductivity mass is 0.91, and α uses ⟨√m⟩² = 0.96. Summed over the polar modes, α is 3.03, and with a mean phonon of 58 meV the length √(ħ/2mω) is 8.3 Å. The polaron is bound by 183 meV, and its mass is 1.8. Another valley, 0.11 eV further from the gap, is left out.", "Holes, at the zone-boundary point k = (0, 0, 0.5): the conductivity mass is 1.9, and α uses ⟨√m⟩² = 1.9. Summed over the polar modes, α is 4.36, and with a mean phonon of 58 meV the length √(ħ/2mω) is 5.8 Å. The polaron is bound by 268 meV, and its mass is 5.7. So heavy a carrier, with so short a length, may really be a small polaron, which this model doesn't describe."]}, "run_times": {"this_property": ["r²SCAN DFPT Γ-point phonons, permittivity and Born charges with their ground state (10 atoms, 96 k-points, 384-point k-mesh for the field's response in a reduced basis): 10 min on 16 vCPUs (Intel Xeon).", "r²SCAN single point with band energies, 5 runs (10 atoms, 60 k-points): from 5 s (bands at 1 k-point) to 11 s (bands at 105 k-points) on 4 vCPUs (AMD EPYC), summing to 38 s.", "Together these used 2.7 vCPU-hours."]}}